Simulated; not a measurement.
{"formula": "PbGaIBr4", "space_group": "C2/m", "property": "electric field gradients and quadrupole couplings", "method": {"name": "r²SCAN+rVV10", "program": "dft", "known_error": "In our tests on 74 crystals, 83 quadrupole couplings of various elements lay typically 10% from the measured ones, and within 25% four times in five, though small ones can be far off."}, "notes": ["The gradients are for atoms at rest. Vzz is the tensor's principal value of largest size. A coupling is the size of eQVzz/h, for the isotope's tabulated quadrupole moment Q (Stone, IAEA, INDC(NDS)-0833, 2021). A site's number counts its element's sites in the structure's order.", "Spin–orbit coupling is left out, which can move the gradients at and beside Pb and I. In our tests it moved some heavy elements' by next to nothing, and Bi's in Bi₂Se₃ by over half.", "We haven't compared a gradient at Pb with measurement, so the known error doesn't cover it.", "The remaining notes are on the crystal's structure and ground state.", "Without spin–orbit coupling, the gap in r²SCAN+rVV10 of a halide of Tl or Pb is typically about 10% too narrow.", "With spin–orbit coupling a gap in r²SCAN+rVV10 is usually too narrow, so it needn't be nearer the real one than the gap without."], "caution": "Some of these results are doubtful; see the notes after them.", "values": {"sites": {"Pb": {"Vzz_1e21_V_per_m2": 29.8, "asymmetry": 0.6}, "Ga": {"Vzz_1e21_V_per_m2": 5.77, "asymmetry": 0.87, "isotope": "69Ga", "quadrupole_coupling_size_MHz": 23.9, "highest_NQR_line_MHz": 13.4}, "I": {"Vzz_1e21_V_per_m2": -31.5, "asymmetry": 0.45, "isotope": "127I", "quadrupole_coupling_size_MHz": 525, "highest_NQR_line_MHz": 152}, "Br1": {"Vzz_1e21_V_per_m2": 45.8, "asymmetry": 0.04, "Vzz_axis": "towards a neighbouring Ga", "isotope": "79Br", "quadrupole_coupling_size_MHz": 342, "highest_NQR_line_MHz": 171}, "Br2": {"Vzz_1e21_V_per_m2": 46.2, "asymmetry": 0.13, "Vzz_axis": "towards a neighbouring Ga", "isotope": "79Br", "quadrupole_coupling_size_MHz": 344, "highest_NQR_line_MHz": 173}, "Br3": {"Vzz_1e21_V_per_m2": 32.7, "asymmetry": 0.37, "Vzz_axis": "towards a neighbouring Ga", "isotope": "79Br", "quadrupole_coupling_size_MHz": 244, "highest_NQR_line_MHz": 125}}}, "structure": {"cell": {"a": 13.024, "b": 9.305, "c": 9.374, "beta": 105.69}, "sites": [["Pb", "4i", 0.1737, 0, 0.0449], ["Ga", "4i", 0.362, 0, 0.7288], ["I", "4i", 0.0088, 0, 0.2289], ["Br", "4i", 0.3082, 0, 0.4763], ["Br", "4i", 0.456, 0, 0.1751], ["Br", "8j", 0.2257, 0.3071, 0.1798]], "relaxed_in": "r²SCAN+rVV10", "starting_structure": "a calculated one from the Alexandria database"}, "ground_state": {"method": "r²SCAN+rVV10", "program": "dft", "energy_above_hull_meV_per_atom": 70, "magnetic_order": "none"}, "notes_on_the_results": {"notes": ["By Löwdin's projections, Br1's p orbital along the axis of Vzz holds 1.52 electrons, and the two across it 1.91 each on average; Br2's p orbital along the axis of Vzz holds 1.52 electrons, and the two across it 1.91 each on average; Br3's p orbital along the axis of Vzz holds 1.58 electrons, and the two across it 1.87 each on average. These counts move charge from anions to cations, so they compare only between sites with like neighbours, and to about 0.03 electron. In our tests such counts followed large changes of a gradient, but not always those of about 10%.", "Where the asymmetry is near 1, Vzz's sign and axis say little."]}, "run_times": {"this_property": ["r²SCAN+rVV10 single point with electric field gradients (14 atoms, 72 k-points): 18 s on 16 vCPUs (Intel Xeon).", "r²SCAN+rVV10 single point (14 atoms, 72 k-points): 18 s on 16 vCPUs (Intel Xeon).", "Together these used 9.6 vCPU-minutes."]}}